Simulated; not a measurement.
{"formula": "KFeO2", "space_group": "Pbca", "property": "formation and cohesive energy", "units": {"formation energy": "eV per atom", "cohesive energy": "eV per atom"}, "notes": ["The measured volume is a single paper's, mostly at room temperature, and other papers' can differ from it by 1 or 2%.", "These energies are for 0 K, without zero-point motion, and without spin–orbit coupling unless their method names it.", "The starting structure is a measured one from the Crystallography Open Database, with 64 atoms in the primitive cell.", "The ground states with a U are in r²SCAN+U (U = 2.5 eV on Fe) and PBE+U (U = 3.5 eV on Fe).", "Each ground state has the lowest of a few collinear magnetic orders, which needn't be the real crystal's.", "A method without structure_from relaxed the crystal itself. Its time sums all of its runs on this crystal, with any search of magnetic orders. A method with structure_from starts from that ground state, whose runs its time leaves out, and so does one with relaxed_again_from, which then relaxes the crystal by its own method. Runs on elements and free atoms, which many crystals share, are mostly left out too. Machines differ, so like runs' times can differ severalfold. K-points are counted before symmetry."], "calculated": {"learned potentials": [{"method": "PET-OMATPES (a learned potential that was trained on r²SCAN), at its own relaxed structure and not DFT's", "program": "UPET 0.3.1; MACE 0.3.16; ASE 3.30", "values": {"formation energy": -1.715}, "vCPU_hours": 0.52, "longest_run": "The learned potentials MACE-MPA-0, PET-MAD, PET-OMat and PET-OMATPES, relaxation in each (64 atoms): 1.8 min on 4 vCPUs (Intel Xeon)"}], "the local density approximation": [{"method": "LDA", "program": "our DFT code", "notes": ["Its PAW files were made for PBE, and in tests two programs' LDA formation energies typically differed by 0.01 eV per atom, and by 0.02 in oxides."], "values": {"formation energy": -1.677}, "volume_above_measured_percent": -8.9, "magnetic_order": "antiferromagnetic", "vCPU_hours": 65, "longest_run": "Our DFT code, LDA relaxation (64 atoms, 48 k-points, spin-polarised, 24 steps): 57 min on 16 vCPUs (Intel Xeon)"}], "GGAs": [{"method": "BLYP", "program": "our DFT code", "values": {"formation energy": -1.686}, "volume_above_measured_percent": 6.7, "magnetic_order": "antiferromagnetic", "vCPU_hours": 20, "longest_run": "Our DFT code, BLYP single point with band energies (64 atoms, 40 k-points, bands at 13 k-points, spin-polarised): 4.5 min on 16 vCPUs (Intel Xeon)"}, {"method": "PBE", "program": "VASP 6.6.1", "values": {"formation energy": -1.53}, "volume_above_measured_percent": 3.0, "magnetic_order": "antiferromagnetic"}, {"method": "PBE", "program": "our DFT code", "values": {"formation energy": -1.53}, "volume_above_measured_percent": 3.1, "magnetic_order": "antiferromagnetic", "vCPU_hours": 20, "longest_run": "Our DFT code, PBE single point with band energies (64 atoms, 40 k-points, bands at 39 k-points, spin-polarised): 3.7 min on 16 vCPUs (Intel Xeon)"}, {"method": "PBEsol", "program": "our DFT code", "values": {"formation energy": -1.531}, "volume_above_measured_percent": -2.6, "magnetic_order": "antiferromagnetic", "vCPU_hours": 58, "longest_run": "Our DFT code, PBEsol single point with band energies (64 atoms, 48 k-points, bands at 41 k-points, spin-polarised): 4.5 min on 16 vCPUs (Intel Xeon)", "notes_on_the_results": {"notes": ["Its formation energy is from bcc K (space group Im-3m), hcp Fe (space group P6_3/mmc, antiferromagnetic in PBEsol, unlike the real metal; PBEsol puts this form 37 meV per atom lower than bcc Fe) and O₂ molecules."]}}, {"method": "PBEsol", "program": "VASP 6.6.1", "values": {"formation energy": -1.536}, "volume_above_measured_percent": -3.0, "magnetic_order": "antiferromagnetic", "notes_on_the_results": {"notes": ["Its formation energy is from bcc K (space group Im-3m), hcp Fe (space group P6_3/mmc, antiferromagnetic in PBEsol, unlike the real metal; PBEsol puts this form 36 meV per atom lower than bcc Fe) and O₂ molecules."]}}, {"method": "revPBE", "program": "our DFT code", "values": {"formation energy": -1.437}, "volume_above_measured_percent": 7.7, "magnetic_order": "antiferromagnetic", "vCPU_hours": 23, "longest_run": "Our DFT code, revPBE single point with band energies (64 atoms, 40 k-points, bands at 39 k-points, spin-polarised): 4.7 min on 16 vCPUs (Intel Xeon)"}, {"method": "RPBE", "program": "our DFT code", "values": {"formation energy": -1.44}, "volume_above_measured_percent": 8.3, "magnetic_order": "antiferromagnetic", "vCPU_hours": 21, "longest_run": "Our DFT code, RPBE single point with band energies (64 atoms, 40 k-points, bands at 39 k-points, spin-polarised): 6.2 min on 16 vCPUs (Intel Xeon)"}], "GGAs with dispersion forces": [{"method": "optB88-vdW", "program": "VASP 6.6.1", "values": {"formation energy": -1.757}, "volume_above_measured_percent": -1.2, "magnetic_order": "antiferromagnetic"}, {"method": "PBE+D3", "program": "our DFT code", "values": {"formation energy": -1.573}, "volume_above_measured_percent": -0.8, "magnetic_order": "antiferromagnetic", "vCPU_hours": 21, "longest_run": "Our DFT code, PBE+D3 single point with band energies (64 atoms, 48 k-points, bands at 38 k-points, spin-polarised): 6.3 min on 16 vCPUs (Intel Xeon)"}, {"method": "rev-vdW-DF2", "program": "VASP 6.6.1", "values": {"formation energy": -1.655}, "volume_above_measured_percent": -1.6, "magnetic_order": "antiferromagnetic"}, {"method": "revPBE+D3", "program": "our DFT code", "values": {"formation energy": -1.515}, "volume_above_measured_percent": 0.8, "magnetic_order": "antiferromagnetic", "vCPU_hours": 20, "longest_run": "Our DFT code, revPBE+D3 single point with band energies (64 atoms, 48 k-points, bands at 38 k-points, spin-polarised): 3.5 min on 16 vCPUs (AMD EPYC)"}, {"method": "rVV10", "program": "VASP 6.6.1", "values": {"formation energy": -1.69}, "volume_above_measured_percent": -0.2, "magnetic_order": "antiferromagnetic"}, {"method": "vdW-DF-cx", "program": "VASP 6.6.1", "values": {"formation energy": -1.6}, "volume_above_measured_percent": -2.3, "magnetic_order": "antiferromagnetic"}, {"method": "vdW-DF2", "program": "VASP 6.6.1", "values": {"formation energy": -1.858}, "volume_above_measured_percent": 5.7, "magnetic_order": "antiferromagnetic"}, {"method": "vdW-DF3-opt2", "program": "VASP 6.6.1", "values": {"formation energy": -1.679}, "volume_above_measured_percent": -2.4, "magnetic_order": "antiferromagnetic"}, {"method": "BEEF-vdW, with its ensemble's spread", "program": "VASP 6.6.1", "relaxed_again_from": "r²SCAN+U", "magnetic_order_of_its_ground_state": "antiferromagnetic", "uncertainty_of_the_calculation": {"formation energy": 0.23}, "values": {"formation energy": -1.599}}], "meta-GGAs": [{"method": "LAK", "program": "VASP 6.6.1", "values": {"formation energy": -1.942}, "volume_above_measured_percent": 1.0, "magnetic_order": "antiferromagnetic"}, {"method": "MS2", "program": "VASP 6.6.1", "values": {"formation energy": -1.576}, "volume_above_measured_percent": -0.4, "magnetic_order": "antiferromagnetic"}, {"method": "r²SCAN", "program": "our DFT code", "values": {"formation energy": -1.807, "cohesive energy": 4.61}, "volume_above_measured_percent": -0.7, "magnetic_order": "antiferromagnetic", "vCPU_hours": 14, "longest_run": "Our DFT code, r²SCAN single point with band energies (64 atoms, 48 k-points, bands at 40 k-points, spin-polarised): 5.0 min on 16 vCPUs (Intel Xeon)"}, {"method": "r²SCAN", "program": "VASP 6.6.1", "values": {"formation energy": -1.819, "cohesive energy": 4.6}, "volume_above_measured_percent": -0.8, "magnetic_order": "antiferromagnetic"}, {"method": "r²SCAN+D3", "program": "our DFT code", "values": {"formation energy": -1.832}, "volume_above_measured_percent": -2.1, "magnetic_order": "antiferromagnetic", "vCPU_hours": 14, "longest_run": "Our DFT code, r²SCAN+D3 single point with band energies (64 atoms, 48 k-points, bands at 29 k-points, spin-polarised): 3.6 min on 16 vCPUs (AMD EPYC)"}, {"method": "r²SCAN+D4", "program": "our DFT code", "values": {"formation energy": -1.823}, "volume_above_measured_percent": -1.6, "magnetic_order": "antiferromagnetic", "vCPU_hours": 14, "longest_run": "Our DFT code, r²SCAN+D4 single point with band energies (64 atoms, 48 k-points, bands at 40 k-points, spin-polarised): 8.0 min on 16 vCPUs (AMD EPYC)"}, {"method": "r²SCAN+rVV10", "program": "our DFT code", "values": {"formation energy": -1.834, "cohesive energy": 4.72}, "volume_above_measured_percent": -2.5, "magnetic_order": "antiferromagnetic", "vCPU_hours": 13, "longest_run": "Our DFT code, r²SCAN+rVV10 single point with band energies (64 atoms, 48 k-points, bands at 29 k-points, spin-polarised): 3.2 min on 16 vCPUs (Intel Xeon)"}], "functionals with a Hubbard U": [{"method": "PBE+U", "program": "our DFT code", "is_fitted_to_such_measurements": true, "notes": ["The reference energies of O₂, F₂, Cl₂ and each metal with a U, and most values of U, were fitted to measured formation enthalpies, which may have included this crystal's."], "values": {"formation energy": -1.792}, "volume_above_measured_percent": 5.3, "magnetic_order": "antiferromagnetic", "vCPU_hours": 13, "longest_run": "Our DFT code, PBE+U single point with band energies (64 atoms, 40 k-points, bands at 22 k-points, spin-polarised): 5.2 min on 16 vCPUs (Intel Xeon)"}, {"method": "r²SCAN+U", "program": "our DFT code", "is_fitted_to_such_measurements": true, "notes": ["The reference energies of O₂, F₂, Cl₂ and each metal with a U, and most values of U, were fitted to measured formation enthalpies, which may have included this crystal's."], "values": {"formation energy": -1.802}, "volume_above_measured_percent": 0.5, "magnetic_order": "antiferromagnetic", "vCPU_hours": 16, "longest_run": "Our DFT code, r²SCAN+U single point with band energies (64 atoms, 48 k-points, bands at 39 k-points, spin-polarised): 6.5 min on 16 vCPUs (Intel Xeon)"}], "hybrid functionals": [{"method": "B3LYP", "program": "our DFT code", "values": {"formation energy": -1.911}, "volume_above_measured_percent": 3.9, "magnetic_order": "antiferromagnetic", "vCPU_hours": 23, "longest_run": "Our DFT code, B3LYP single point (64 atoms, 2 k-points, spin-polarised): 9.8 min on 16 vCPUs (AMD EPYC)"}, {"method": "HSE06", "program": "our DFT code", "values": {"formation energy": -1.783}, "volume_above_measured_percent": 1.5, "magnetic_order": "antiferromagnetic", "vCPU_hours": 29, "longest_run": "Our DFT code, HSE06 single point (64 atoms, 2 k-points, spin-polarised): 21 min on 16 vCPUs (Intel Xeon)"}, {"method": "HSE06+D3", "program": "our DFT code", "values": {"formation energy": -1.84}, "volume_above_measured_percent": -2.2, "magnetic_order": "antiferromagnetic", "vCPU_hours": 23, "longest_run": "Our DFT code, HSE06+D3 single point (64 atoms, 2 k-points, spin-polarised): 14 min on 16 vCPUs (Intel Xeon)"}, {"method": "HSEsol", "program": "our DFT code", "values": {"formation energy": -1.809}, "volume_above_measured_percent": -2.2, "magnetic_order": "antiferromagnetic", "vCPU_hours": 56, "longest_run": "Our DFT code, HSEsol relaxation (64 atoms, 2 k-points, spin-polarised, 6 steps): 45 min on 16 vCPUs (AMD EPYC)"}, {"method": "PBE0", "program": "our DFT code", "values": {"formation energy": -1.795}, "volume_above_measured_percent": 1.4, "magnetic_order": "antiferromagnetic", "vCPU_hours": 26, "longest_run": "Our DFT code, PBE0 single point (64 atoms, 2 k-points, spin-polarised): 12 min on 16 vCPUs (AMD EPYC)"}, {"method": "r²SCAN0", "program": "our DFT code", "values": {"formation energy": -1.991}, "volume_above_measured_percent": -0.7, "magnetic_order": "antiferromagnetic", "vCPU_hours": 25, "longest_run": "Our DFT code, r²SCAN0 single point (64 atoms, 2 k-points, spin-polarised): 15 min on 16 vCPUs (Intel Xeon)"}, {"method": "r²SCANh", "program": "our DFT code", "values": {"formation energy": -1.878}, "volume_above_measured_percent": -0.6, "magnetic_order": "antiferromagnetic", "vCPU_hours": 24, "longest_run": "Our DFT code, r²SCANh single point (64 atoms, 2 k-points, spin-polarised): 13 min on 16 vCPUs (Intel Xeon)"}]}, "without_a_value": [{"methods": ["AM05 in VASP"], "why": "It ran, and gave no value of this that we count. Its report says: Elemental O couldn't be calculated in AM05, so there is no formation energy."}, {"methods": ["BEEF-vdW in VASP", "r²SCAN in ABINIT", "revTPSS in VASP"], "why": "It gave no result. It was stopped before it finished."}, {"methods": ["optB86b-vdW in VASP"], "why": "It ran, and gave no value of this that we count. Its report says: Elemental Fe couldn't be calculated in optB86b-vdW, so there is no formation energy."}, {"methods": ["SCAN in VASP"], "why": "Our set-up doesn't run it."}, {"methods": ["r²SCAN-L in VASP"], "why": "Our set-up doesn't run it."}, {"methods": ["OFR2 in VASP"], "why": "Our set-up doesn't run it."}, {"methods": ["AFQMC on cohesion"], "why": "Our set-up doesn't run it: As it's set up here, AFQMC walks closed shells at one k-point, so it takes only an insulator without moments, and this crystal isn't one."}, {"methods": ["diffusion Monte Carlo on cohesion"], "why": "Our set-up doesn't run it: As it's set up here, diffusion Monte Carlo takes only an insulator without moments, and this crystal isn't one."}, {"methods": ["the RPA on formation and cohesion"], "why": "Our set-up doesn't run it: For the magnetic cell of this crystal, with 64 atoms in 988 Å³, one of the RPA's runs could outlast the 20 hours on 32 vCPUs that a run is given here. The time also goes by a cell's electrons and its symmetry, and is longer for a metal, a magnet or a narrow gap, which take a finer k-mesh here."}]}